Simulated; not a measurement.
{"formula": "CoInTeO6", "space_group": "P312", "property": "spin–orbit splittings at the band edges", "method": {"name": "r²SCAN with spin–orbit coupling", "program": "dft", "known_error": "In our tests on 11 semiconductors with no atom heavier than tellurium, r²SCAN's split-off energies were typically 5% under the measured ones (in Carrier and Wei, arXiv:cond-mat/0403409), while its gaps are usually too narrow, and its spin splittings have had only one test against measurement (Sakano et al., arXiv:1205.3005)."}, "notes": ["The bands, and so the gap, were made self-consistent with spin–orbit coupling, with no atom moved.", "Coordinates of k are in the reciprocal axes of the conventional cell.", "The remaining notes are on the crystal's structure and ground state.", "In a compound of low-spin Fe, Co or Ni without moments, the gap in r²SCAN+U can be too wide as well as too narrow."], "values": {"r²SCAN_gap_without_the_coupling_eV": 1.66, "r²SCAN_gap_with_the_coupling_eV": 1.66, "valence_top_at": "near k = (0.67, −0.33, 0.35)", "conduction_bottom_at": "Γ", "valence_spin_splitting_meV": 6, "conduction_spin_splitting_meV": 0, "conduction_spin_splitting_coefficient_α_eV_Å": "under 0.05"}, "structure": {"cell": {"a": 4.982, "c": 4.623}, "sites": [["Co", "1a", 0, 0, 0], ["In", "1d", "1/3", "2/3", 0.5], ["Te", "1e", "2/3", "1/3", 0], ["O", "6l", 0.3301, 0.0239, 0.7729]], "relaxed_in": "r²SCAN+U (U = 2.3 eV on Co)", "starting_structure": "a guess, made by putting other elements into another crystal's structure, and relaxing or resizing it with learned potentials"}, "ground_state": {"method": "r²SCAN+U", "program": "dft", "energy_above_hull_meV_per_atom": 0, "magnetic_order": "none"}, "notes_on_the_results": {"notes": ["Without the coupling, neither edge is a threefold level that lies clear of the other bands, so no split-off energy is given.", "Spins at the valence edge: the band's two branches lie 6.3 meV apart. The edge is a valley away from the k-points at which time reversal makes them meet, so it has no linear coefficient.", "Spins at the conduction edge: the band's two branches lie within 1 meV of each other. Near Γ they have no splitting that is linear in k, or one with a coefficient under 0.05 eV Å. The fit gives about 0.006, which is too small to be resolved here."]}, "run_times": {"this_property": ["r²SCAN single point, 2 runs (9 atoms): 6 s (5×5×5 k-mesh) and 9 s (8×8×8 k-mesh) on 4 vCPUs (AMD EPYC).", "r²SCAN single point with band energies, 2 runs (9 atoms, 5×5×5 k-mesh): 7 s (bands at 9 k-points) and 10 s (bands at 107 k-points) on 4 vCPUs (AMD EPYC).", "r²SCAN+SOC single point with band energies (9 atoms, 5×5×5 k-mesh, with a search for the band edges over many further k-points): 13 s on 16 vCPUs (AMD EPYC).", "Together these used 5.6 vCPU-minutes."]}}